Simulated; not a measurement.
{"formula": "MnRuPtAl", "space_group": "F-43m", "property": "Bader charges", "method": {"name": "r²SCAN, with Bader's analysis of the density", "program": "our DFT code", "known_error": "In our tests on over 100 crystals, our DFT code's and VASP's mean charges of an element differed by 0.01 e in the median, and by about 0.3 e at most, in perchlorates, where our DFT code's match a calculation with all the electrons."}, "notes": ["A Bader charge is not an oxidation state: in a salt it's usually smaller, and in an alloy it also counts how the atoms share the space.", "Our own script averages the atoms' charges, and gives any maximum of the density on a bond between two like atoms of a non-metal or metalloid to those atoms.", "Electrons between the atoms, as in an electride, count as an atom's unless the density has a maximum there.", "The values leave out spin–orbit coupling.", "The remaining notes are on the crystal's structure and ground state.", "r²SCAN can give a metal moments that are too large, or that the real one lacks, and can choose the wrong order."], "caution": "The crystal's structure or ground state is in some doubt; see the notes after the results.", "structure": {"cell": {"a": 6.058}, "sites": [["Mn", "4a", 0, 0, 0], ["Ru", "4c", 0.25, 0.25, 0.25], ["Pt", "4d", 0.75, 0.75, 0.75], ["Al", "4b", 0.5, 0.5, 0.5]], "relaxed_in": "r²SCAN", "starting_structure": "a calculated one from the Alexandria database"}, "values": {"mean_charges_e": {"Mn": 0.9, "Ru": -1.07, "Pt": -1.88, "Al": 2.06}, "mean_basin_volumes_Å3": {"Mn": 9.7, "Ru": 18.7, "Pt": 22.0, "Al": 5.2}}, "ground_state": {"method": "r²SCAN", "program": "our DFT code", "energy_above_hull_meV_per_atom": 45, "magnetic_order": "antiferromagnetic"}, "notes_on_the_results": {"notes": ["The remaining notes are on the crystal's structure and ground state.", "In its magnetic order, a distortion shifts atoms by up to 0.03 Å, which is averaged out in the structure that is given."]}, "run_times": {"this_property": ["Our DFT code, r²SCAN single point with Bader charges (16 atoms, 432 k-points, spin-polarised): 80 s on 16 vCPUs (Intel Xeon)."]}}